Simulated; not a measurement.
{"formula": "C41H35FeNP2", "space_group": "P1", "property": "electric field gradients and quadrupole couplings", "method": {"name": "r²SCAN+rVV10", "program": "dft", "known_error": "In our tests on 74 crystals, 83 quadrupole couplings of various elements lay typically 10% from the measured ones, and within 25% four times in five, though small ones can be far off."}, "notes": ["The gradients are for atoms at rest. Vzz is the tensor's principal value of largest size. A coupling is the size of eQVzz/h, for the isotope's tabulated quadrupole moment Q (Stone, IAEA, INDC(NDS)-0833, 2021). A site's number counts its element's sites in the structure's order.", "Our tests had no ²H, and no ¹⁴N in a molecule. Where water or a CH₃, NH₃ or NH₄ group turns, a measured coupling is an average, and can be far smaller.", "The remaining notes are on the crystal's structure and ground state.", "In a crystal of molecules, the gap in r²SCAN+rVV10 was typically 35 to 45% narrower than by G₀W₀ in our tests."], "caution": "Some of these results are doubtful; see the notes after them.", "values": {"sites": {"N": {"Vzz_1e21_V_per_m2": -7.28, "asymmetry": 0.36, "Vzz_axis": "towards a neighbouring C", "isotope": "14N", "quadrupole_coupling_size_MHz": 3.6, "highest_NQR_line_MHz": 3.02}, "H1": {"Vzz_1e21_V_per_m2": 2.81, "asymmetry": 0.02, "isotope": "2H", "quadrupole_coupling_size_MHz": 0.194, "highest_NQR_line_MHz": 0.147}, "H2": {"Vzz_1e21_V_per_m2": 2.65, "asymmetry": 0.02, "isotope": "2H", "quadrupole_coupling_size_MHz": 0.183, "highest_NQR_line_MHz": 0.138}, "H3": {"Vzz_1e21_V_per_m2": 2.78, "asymmetry": 0.12, "isotope": "2H", "quadrupole_coupling_size_MHz": 0.192, "highest_NQR_line_MHz": 0.15}, "H4": {"Vzz_1e21_V_per_m2": 2.88, "asymmetry": 0.06, "isotope": "2H", "quadrupole_coupling_size_MHz": 0.199, "highest_NQR_line_MHz": 0.152}, "H5": {"Vzz_1e21_V_per_m2": 2.76, "asymmetry": 0.04, "isotope": "2H", "quadrupole_coupling_size_MHz": 0.19, "highest_NQR_line_MHz": 0.145}, "H6": {"Vzz_1e21_V_per_m2": 2.89, "asymmetry": 0.06, "isotope": "2H", "quadrupole_coupling_size_MHz": 0.2, "highest_NQR_line_MHz": 0.153}, "H7": {"Vzz_1e21_V_per_m2": 2.91, "asymmetry": 0.06, "isotope": "2H", "quadrupole_coupling_size_MHz": 0.201, "highest_NQR_line_MHz": 0.154}, "H8": {"Vzz_1e21_V_per_m2": 2.87, "asymmetry": 0.05, "isotope": "2H", "quadrupole_coupling_size_MHz": 0.198, "highest_NQR_line_MHz": 0.151}, "H9": {"Vzz_1e21_V_per_m2": 2.89, "asymmetry": 0.07, "isotope": "2H", "quadrupole_coupling_size_MHz": 0.2, "highest_NQR_line_MHz": 0.153}, "H10": {"Vzz_1e21_V_per_m2": 2.88, "asymmetry": 0.06, "isotope": "2H", "quadrupole_coupling_size_MHz": 0.199, "highest_NQR_line_MHz": 0.152}, "H11": {"Vzz_1e21_V_per_m2": 2.91, "asymmetry": 0.07, "isotope": "2H", "quadrupole_coupling_size_MHz": 0.201, "highest_NQR_line_MHz": 0.154}, "H12": {"Vzz_1e21_V_per_m2": 2.86, "asymmetry": 0.07, "isotope": "2H", "quadrupole_coupling_size_MHz": 0.198, "highest_NQR_line_MHz": 0.151}, "H13": {"Vzz_1e21_V_per_m2": 2.89, "asymmetry": 0.06, "isotope": "2H", "quadrupole_coupling_size_MHz": 0.2, "highest_NQR_line_MHz": 0.153}, "H14": {"Vzz_1e21_V_per_m2": 2.87, "asymmetry": 0.06, "isotope": "2H", "quadrupole_coupling_size_MHz": 0.199, "highest_NQR_line_MHz": 0.152}, "H15": {"Vzz_1e21_V_per_m2": 2.88, "asymmetry": 0.06, "isotope": "2H", "quadrupole_coupling_size_MHz": 0.199, "highest_NQR_line_MHz": 0.152}, "H16": {"Vzz_1e21_V_per_m2": 2.91, "asymmetry": 0.06, "isotope": "2H", "quadrupole_coupling_size_MHz": 0.201, "highest_NQR_line_MHz": 0.154}, "H17": {"Vzz_1e21_V_per_m2": 2.96, "asymmetry": 0.06, "isotope": "2H", "quadrupole_coupling_size_MHz": 0.205, "highest_NQR_line_MHz": 0.157}, "H18": {"Vzz_1e21_V_per_m2": 2.91, "asymmetry": 0.05, "isotope": "2H", "quadrupole_coupling_size_MHz": 0.201, "highest_NQR_line_MHz": 0.153}, "H19": {"Vzz_1e21_V_per_m2": 2.87, "asymmetry": 0.06, "isotope": "2H", "quadrupole_coupling_size_MHz": 0.198, "highest_NQR_line_MHz": 0.151}, "H20": {"Vzz_1e21_V_per_m2": 2.93, "asymmetry": 0.05, "isotope": "2H", "quadrupole_coupling_size_MHz": 0.202, "highest_NQR_line_MHz": 0.154}, "H21": {"Vzz_1e21_V_per_m2": 2.88, "asymmetry": 0.05, "isotope": "2H", "quadrupole_coupling_size_MHz": 0.199, "highest_NQR_line_MHz": 0.152}, "H22": {"Vzz_1e21_V_per_m2": 2.95, "asymmetry": 0.04, "isotope": "2H", "quadrupole_coupling_size_MHz": 0.204, "highest_NQR_line_MHz": 0.155}, "H23": {"Vzz_1e21_V_per_m2": 2.89, "asymmetry": 0.07, "isotope": "2H", "quadrupole_coupling_size_MHz": 0.2, "highest_NQR_line_MHz": 0.153}, "H24": {"Vzz_1e21_V_per_m2": 2.82, "asymmetry": 0.06, "isotope": "2H", "quadrupole_coupling_size_MHz": 0.195, "highest_NQR_line_MHz": 0.149}, "H25": {"Vzz_1e21_V_per_m2": 2.84, "asymmetry": 0.05, "isotope": "2H", "quadrupole_coupling_size_MHz": 0.196, "highest_NQR_line_MHz": 0.15}, "H26": {"Vzz_1e21_V_per_m2": 2.99, "asymmetry": 0.07, "isotope": "2H", "quadrupole_coupling_size_MHz": 0.206, "highest_NQR_line_MHz": 0.158}, "H27": {"Vzz_1e21_V_per_m2": 2.92, "asymmetry": 0.05, "isotope": "2H", "quadrupole_coupling_size_MHz": 0.202, "highest_NQR_line_MHz": 0.154}, "H28": {"Vzz_1e21_V_per_m2": 2.88, "asymmetry": 0.06, "isotope": "2H", "quadrupole_coupling_size_MHz": 0.199, "highest_NQR_line_MHz": 0.153}, "H29": {"Vzz_1e21_V_per_m2": 2.87, "asymmetry": 0.06, "isotope": "2H", "quadrupole_coupling_size_MHz": 0.198, "highest_NQR_line_MHz": 0.152}, "H30": {"Vzz_1e21_V_per_m2": 2.86, "asymmetry": 0.07, "isotope": "2H", "quadrupole_coupling_size_MHz": 0.198, "highest_NQR_line_MHz": 0.152}, "H31": {"Vzz_1e21_V_per_m2": 2.78, "asymmetry": 0.02, "isotope": "2H", "quadrupole_coupling_size_MHz": 0.192, "highest_NQR_line_MHz": 0.145}, "H32": {"Vzz_1e21_V_per_m2": 2.9, "asymmetry": 0.06, "isotope": "2H", "quadrupole_coupling_size_MHz": 0.2, "highest_NQR_line_MHz": 0.153}, "H33": {"Vzz_1e21_V_per_m2": 2.86, "asymmetry": 0.07, "isotope": "2H", "quadrupole_coupling_size_MHz": 0.198, "highest_NQR_line_MHz": 0.152}, "H34": {"Vzz_1e21_V_per_m2": 2.84, "asymmetry": 0.05, "isotope": "2H", "quadrupole_coupling_size_MHz": 0.196, "highest_NQR_line_MHz": 0.15}, "H35": {"Vzz_1e21_V_per_m2": 2.83, "asymmetry": 0.07, "isotope": "2H", "quadrupole_coupling_size_MHz": 0.195, "highest_NQR_line_MHz": 0.15}, "Fe": {"Vzz_1e21_V_per_m2": 7.43, "asymmetry": 0.53}, "C1": {"Vzz_1e21_V_per_m2": -4.07, "asymmetry": 0.05}, "C2": {"Vzz_1e21_V_per_m2": -3.07, "asymmetry": 0.79}, "C3": {"Vzz_1e21_V_per_m2": 3.06, "asymmetry": 0.11}, "C4": {"Vzz_1e21_V_per_m2": 2.89, "asymmetry": 0.18}, "C5": {"Vzz_1e21_V_per_m2": 2.87, "asymmetry": 0.23}, "C6": {"Vzz_1e21_V_per_m2": 3.27, "asymmetry": 0.09}, "C7": {"Vzz_1e21_V_per_m2": 2.07, "asymmetry": 0.83}, "C8": {"Vzz_1e21_V_per_m2": 2.97, "asymmetry": 0.08}, "C9": {"Vzz_1e21_V_per_m2": 3.13, "asymmetry": 0.03}, "C10": {"Vzz_1e21_V_per_m2": 2.56, "asymmetry": 0.48}, "C11": {"Vzz_1e21_V_per_m2": 2.69, "asymmetry": 0.2}, "C12": {"Vzz_1e21_V_per_m2": 3.16, "asymmetry": 0.12}, "C13": {"Vzz_1e21_V_per_m2": 2.58, "asymmetry": 0.18}, "C14": {"Vzz_1e21_V_per_m2": 3.23, "asymmetry": 0.05}, "C15": {"Vzz_1e21_V_per_m2": 2.93, "asymmetry": 0.2}, "C16": {"Vzz_1e21_V_per_m2": 3.17, "asymmetry": 0.07}, "C17": {"Vzz_1e21_V_per_m2": 2.83, "asymmetry": 0.18}, "C18": {"Vzz_1e21_V_per_m2": 1.7, "asymmetry": 0.21}, "C19": {"Vzz_1e21_V_per_m2": 2.53, "asymmetry": 0.17}, "C20": {"Vzz_1e21_V_per_m2": 3.16, "asymmetry": 0.12}, "C21": {"Vzz_1e21_V_per_m2": 2.41, "asymmetry": 0.27}, "C22": {"Vzz_1e21_V_per_m2": 2.87, "asymmetry": 0.22}, "C23": {"Vzz_1e21_V_per_m2": 2.8, "asymmetry": 0.13}, "C24": {"Vzz_1e21_V_per_m2": 2.87, "asymmetry": 0.1}, "C25": {"Vzz_1e21_V_per_m2": 3.04, "asymmetry": 0.07}, "C26": {"Vzz_1e21_V_per_m2": 2.8, "asymmetry": 0.09}, "C27": {"Vzz_1e21_V_per_m2": 1.76, "asymmetry": 0.25}, "C28": {"Vzz_1e21_V_per_m2": 2.48, "asymmetry": 0.28}, "C29": {"Vzz_1e21_V_per_m2": 2.39, "asymmetry": 0.47}, "C30": {"Vzz_1e21_V_per_m2": 3.01, "asymmetry": 0.11}, "C31": {"Vzz_1e21_V_per_m2": 2.31, "asymmetry": 0.5}, "C32": {"Vzz_1e21_V_per_m2": 3.2, "asymmetry": 0.09}, "C33": {"Vzz_1e21_V_per_m2": 2.92, "asymmetry": 0.09}, "C34": {"Vzz_1e21_V_per_m2": -0.68, "asymmetry": 0.96}, "C35": {"Vzz_1e21_V_per_m2": 2.26, "asymmetry": 0.51}, "C36": {"Vzz_1e21_V_per_m2": 2.87, "asymmetry": 0.15}, "C37": {"Vzz_1e21_V_per_m2": 3.36, "asymmetry": 0.1}, "C38": {"Vzz_1e21_V_per_m2": 2.5, "asymmetry": 0.39}, "C39": {"Vzz_1e21_V_per_m2": -4.01, "asymmetry": 0.11}, "C40": {"Vzz_1e21_V_per_m2": 2.85, "asymmetry": 0.11}, "C41": {"Vzz_1e21_V_per_m2": -1.09, "asymmetry": 0.89}, "P1": {"Vzz_1e21_V_per_m2": -7.77, "asymmetry": 0.11}, "P2": {"Vzz_1e21_V_per_m2": -7.28, "asymmetry": 0.24}}}, "structure": {"cell": {"a": 9.251, "b": 10.229, "c": 10.223, "alpha": 112.95, "beta": 111.93, "gamma": 98.11}, "sites": [["N", "1a", -0.0035, -0.0112, -0.0002], ["H", "1a", 0.0134, 0.2767, 0.4537], ["H", "1a", 0.0314, 0.0189, 0.2734], ["H", "1a", 0.0307, 0.7912, 0.6829], ["H", "1a", 0.0726, 0.4192, 0.099], ["H", "1a", 0.105, 0.0715, 0.4807], ["H", "1a", 0.1323, 0.6991, 0.8889], ["H", "1a", 0.1625, 0.4662, 0.4408], ["H", "1a", 0.1879, 0.6681, 0.1302], ["H", "1a", 0.1973, 0.8902, 0.4483], ["H", "1a", 0.2164, 0.3049, 0.7507], ["H", "1a", 0.2109, 0.2892, 0.2545], ["H", "1a", 0.3308, 0.7167, 0.5074], ["H", "1a", 0.3437, 0.7327, 0.811], ["H", "1a", 0.3405, 0.1945, 0.0818], ["H", "1a", 0.3533, 0.3468, 0.5422], ["H", "1a", 0.3875, 0.9673, 0.8464], ["H", "1a", 0.4059, 0.91, 0.2888], ["H", "1a", 0.4707, 0.6185, 0.6402], ["H", "1a", 0.5046, 0.4643, 0.8689], ["H", "1a", 0.4938, 0.6597, 0.2189], ["H", "1a", 0.5022, 0.8431, 0.1078], ["H", "1a", 0.5337, 0.0666, 0.6106], ["H", "1a", 0.5955, 0.1392, 0.1825], ["H", "1a", 0.6169, 0.3061, 0.649], ["H", "1a", 0.6766, 0.1253, 0.9604], ["H", "1a", 0.679, 0.666, 0.4982], ["H", "1a", 0.7027, 0.9184, 0.7395], ["H", "1a", 0.736, 0.3766, 0.9738], ["H", "1a", 0.7529, 0.6096, 0.7642], ["H", "1a", 0.7204, 0.5617, 0.2393], ["H", "1a", 0.8327, 0.1478, 0.2736], ["H", "1a", 0.8543, 0.3877, 0.2991], ["H", "1a", 0.9084, 0.7152, 0.0571], ["H", "1a", 0.9055, 0.198, 0.8265], ["H", "1a", 0.9672, 0.4795, 0.6174], ["Fe", "1a", 0.7377, 0.9387, 0.4823], ["C", "1a", 0.0141, 0.9476, 0.8853], ["C", "1a", 0.0319, 0.9066, 0.743], ["C", "1a", 0.0506, 0.4316, 0.9933], ["C", "1a", 0.0852, 0.5887, 0.8751], ["C", "1a", 0.1022, 0.5417, 0.4114], ["C", "1a", 0.1156, 0.5719, 1.0108], ["C", "1a", 0.1146, 0.0304, 0.7254], ["C", "1a", 0.1207, 0.7808, 0.4153], ["C", "1a", 0.197, 0.6822, 0.4501], ["C", "1a", 0.2808, 0.123, 0.7876], ["C", "1a", 0.3167, 0.2643, 0.7941], ["C", "1a", 0.3288, 0.2734, 0.304], ["C", "1a", 0.4137, 0.0755, 0.8496], ["C", "1a", 0.4004, 0.2178, 0.2057], ["C", "1a", 0.4073, 0.3043, 0.4633], ["C", "1a", 0.4791, 0.3544, 0.862], ["C", "1a", 0.4682, 0.7305, 0.866], ["C", "1a", 0.4795, 0.8778, 0.3736], ["C", "1a", 0.5266, 0.7468, 0.338], ["C", "1a", 0.5387, 0.6656, 0.7695], ["C", "1a", 0.5479, 0.9619, 0.5445], ["C", "1a", 0.5759, 0.1652, 0.9151], ["C", "1a", 0.5466, 0.1882, 0.2643], ["C", "1a", 0.5563, 0.2796, 0.5238], ["C", "1a", 0.5566, 0.7913, 0.0323], ["C", "1a", 0.6097, 0.3055, 0.922], ["C", "1a", 0.6228, 0.7489, 0.4854], ["C", "1a", 0.6351, 0.8824, 0.6127], ["C", "1a", 0.6265, 0.2186, 0.4243], ["C", "1a", 0.6972, 0.6602, 0.8388], ["C", "1a", 0.7156, 0.7859, 0.1027], ["C", "1a", 0.7847, 0.7194, 0.0042], ["C", "1a", 0.8544, 0.5967, 0.2991], ["C", "1a", 0.9196, 0.1658, 0.3915], ["C", "1a", 0.9275, 0.3226, 0.7039], ["C", "1a", 0.9303, 0.4981, 0.3333], ["C", "1a", 0.9562, 0.3076, 0.8405], ["C", "1a", 0.9487, 0.7398, 0.3415], ["C", "1a", 0.9524, 0.9816, 0.6376], ["C", "1a", 0.9917, 0.4647, 0.7224], ["C", "1a", 0.9962, 0.0408, 0.3688], ["P", "1a", 0.8015, 0.1583, 0.503], ["P", "1a", 0.8412, 0.8723, 0.3214]], "relaxed_in": "r²SCAN+rVV10", "starting_structure": "a measured one from the Crystallography Open Database"}, "ground_state": {"method": "r²SCAN+rVV10", "program": "dft", "energy_above_hull_meV_per_atom": 211, "magnetic_order": "none"}, "notes_on_the_results": {"notes": ["By Löwdin's projections, N's p orbital along the axis of Vzz holds 1.50 electrons, and the two across it 1.14 each on average. These counts move charge from anions to cations, so they compare only between sites with like neighbours, and to about 0.03 electron. In our tests such counts followed large changes of a gradient, but not always those of about 10%.", "Where the asymmetry is near 1, Vzz's sign and axis say little.", "The remaining notes are on the crystal's structure and ground state.", "Its volume ends 7% smaller than in the measured structure from which it began. The calculation leaves out thermal and zero-point expansion."]}, "run_times": {"this_property": ["r²SCAN+rVV10 single point with electric field gradients (80 atoms, 4×4×4 k-mesh): 39 s on 16 vCPUs (AMD EPYC).", "r²SCAN+rVV10 single point (80 atoms, 4×4×4 k-mesh): 2.5 min on 16 vCPUs (Intel Xeon).", "Together these used 51 vCPU-minutes."]}}